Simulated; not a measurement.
{"molecule": "TiHF", "what": "How fluorohydridotitanium ionises, takes up an electron and breaks into ions, in the gas", "formula": "HFTi", "about": "Each species is calculated as one molecule in vacuum, in its lowest form found. Molecules are chosen to fill series, and some have never been made.", "series": ["The ions of MHF, in the gas", "The ions of TiFX, in the gas", "The ions of TiHX, in the gas", "The ions of TiHₙF, in the gas", "The ions of TiH₂₋ₙFₙ, in the gas", "The ions of TiHFₙ, in the gas", "Ions by the loss of H from MHF, in the gas", "Ions by the loss of X from TiFX, in the gas", "Ions by the loss of H from TiHX, in the gas", "Ions by the loss of H from TiHFₙ, in the gas", "Ions by the loss of F from MHF, in the gas", "Ions by the loss of F from TiFX, in the gas", "Ions by the loss of X from TiHX, in the gas", "Ions by the loss of F from TiHₙF, in the gas", "Ions by the loss of F from TiHFₙ, in the gas"], "method": {"program": "PySCF 2.15.1, with density fitting. Our own code converges most of its orbitals, by direct minimisation, moves the atoms, and does some of its sums in a faster order.", "structures": "Relaxed in ωB97X-D3(BJ) and def2-TZVP (def2-SVP on C and H past 12 atoms), with core potentials beyond Kr, and with diffuse s and p functions for an anion. Differences of its forces gave the harmonic vibrations. Hirshfeld's charges and spins rest on spherical, spin-restricted Hartree–Fock atoms in their ground configurations, with fractional fillings.", "search": "A neutral's shapes, conformers and spins were searched with the learned potential OrbMol-v2, and then with DFT. Each ion was relaxed in its likely spins, first in def2-SVP, from the neutral's structure, from forms that the potential proposed and, with up to 8 atoms, from stretched and bent ones. It's the lowest form that any start reached, even if its bonds changed. Other isomers weren't searched for, and may lie lower.", "energies": "Differences of single points on those structures, with all electrons and scalar relativity (X2C), in x2c-TZVPPall with diffuse s, p and d functions (on H, x2c-TZVPall with a diffuse s). Each electronic state is the lowest found in ωB97X-D3(BJ), and the other methods start from it. Open shells are unrestricted, and so is a singlet where that was found to lower it. The main method is ωB97M-V, whose VV10 term is added after convergence, and B2GP-PLYP is a double hybrid. Each species has the spin that is lowest in ωB97M-V, unless all three other functionals put another lower. PBE0, and r²SCAN more so, tend to spread a hole or an extra electron too widely, which makes such ions too stable. An anion counts only if it holds its electron, in ωB97M-V and at its own structure, since the energy of one that doesn't depends on the basis.", "CCSD(T)": "On BHandHLYP's determinant of the same state, in x2c-QZVPPall with diffuse s to f functions (on H, x2c-TZVPPall with diffuse s and p). The empty orbitals are cut to the natural ones with fillings over about 10⁻⁴, and MP2 adds the rest. The valence is correlated, with the outer core of groups 1 to 12 and the filled d shell of groups 13 and 14. It isn't extrapolated to a complete basis.", "shared_terms": "Every method's value includes the same spin–orbit shift, from two-component X2C with Boettger's screening, in a split-valence basis, with 30% exact and 70% non-collinear Slater exchange, whose spin part is scaled where a transition metal's spin would otherwise change. In tests that scaling itself lowered a state by up to 0.14 eV (2% of an ionisation energy), and which states had it isn't recorded. The shift can also miss much of a degenerate level's lowering, which matters most in small radicals of heavy metals. Adiabatic values and thresholds are for 0 K, with the same unscaled zero-point energies. Vertical ones have none. An affinity is positive where the anion lies below the neutral.", "neutrals_whose_search_was_refined_in_PBE0-D3(BJ)_in_dft": ["TiF", "TiH"]}, "checks_against_measurements": ["On 24 measured vertical ionisation energies of transition metals' compounds (d⁰ and d¹⁰ halides and oxides, metallocenes and two carbonyls), ωB97M-V is off by a mean of 0.22 eV (2.3%), which passes the limit of 5% that was set beforehand, as do its trends. It had no case like this one, so this counts as unchecked.", "On 23 measured adiabatic ionisation energies of transition metals' compounds (small oxides, carbonyls, Cp compounds and three monofluorides), ωB97M-V is off by a mean of 0.22 eV (2.9%), which passes the limit of 5% that was set beforehand, as do its trends. It had no case like this one, so this counts as unchecked.", "On 36 measured adiabatic electron affinities of transition metals' compounds (mostly oxides and carbonyls, with only two halides), ωB97M-V is off by a mean of 0.20 eV (9.8%), which passes the limit of 12% that was set beforehand, as do its trends. It had no case like this one, so this counts as unchecked.", "On 14 measured vertical detachment energies (two thirds of them of metal halides' closed-shell anions), ωB97M-V is off by a mean of 0.13 eV (2.7%), but that is too few to judge. It gave no value for 1 more. Its mean signed error is -2.0%, and its largest is 0.22 eV. Its differences between related molecules are 17% off, and 5 of the 5 that are clearly not zero have the right sign. The other methods' mean errors are PBE0-D3(BJ) 11.1% on 14, r²SCAN-D4 15.0% on 14, B2GP-PLYP-D3(BJ) 5.4% on 14, CCSD(T) 1.2% on 14.", "On 16 measured thresholds of dissociative ionisation (of halomethanes, three hydrides and three carbonyls), ωB97M-V is off by a mean of 0.25 eV (2.1%), which passes the limit of 3% that was set beforehand, as do its trends. It had no case like this one, so this counts as unchecked.", "Vertical affinities and the other thresholds have no check of their own."], "check_of_the_search": "120 of these molecules, of up to 25 atoms, were drawn at random and calculated again from other starts, with twice the search. Of 63 main-group ones, 59 kept their ionisation energies and adiabatic affinity within 0.05 eV (about 0.5% of an ionisation energy), and in 1 a value changed by over 0.2 eV or only one search found the ion. Of 57 with a transition metal, 54 kept their ionisation energies and adiabatic affinity within 0.05 eV (about 0.5% of an ionisation energy), and in none a value changed by over 0.2 eV or only one search found the ion.", "check_in_a_second_code": "Psi4 1.11 repeated ωB97M-V's single points for 56 small molecules drawn at random, from its own first guess and with no search for the electronic state. Of 99 adiabatic ionisation energies and affinities, 88 agree within 0.02 eV (about 0.2% of an ionisation energy, or 1% of an affinity), and 9 differ by over 0.1 eV. In 8 of those Psi4's total energies are the higher, as they would be if it stopped in a higher state. The median difference is 0.3 meV. ", "doubts": ["Some of these results are doubtful; see the notes after them."], "ionisation": {"vertical_ionisation_energy": {"eV": {"ωB97M-V": 7.84, "PBE0-D3(BJ)": 7.9, "r²SCAN-D4": 7.88, "B2GP-PLYP-D3(BJ)": 7.88, "CCSD(T)": 7.85}, "agreement": "They agree on its sign, and span 0.06 eV (1% of ωB97M-V's).", "of_which_eV": {"spin–orbit": 0.0}}, "adiabatic_ionisation_energy": {"eV": {"ωB97M-V": 7.61, "PBE0-D3(BJ)": 7.65, "r²SCAN-D4": 7.64, "B2GP-PLYP-D3(BJ)": 7.65, "CCSD(T)": 7.61}, "agreement": "They agree on its sign, and span 0.04 eV (1% of ωB97M-V's).", "of_which_eV": {"zero-point": 0.03, "spin–orbit": 0.0}}, "the_ion's_relaxation_from_the_neutral's_structure_in_ωB97M-V_eV": -0.27, "the_orbital_that_is_emptied_in_ωB97M-V": {"percent_on": {"Ti 3d": 50, "Ti 4s": 42, "beyond the free atoms' filled and partly filled shells": 5}, "rms_radius_Å": 1.5, "without_that_electron_it_is_a": "doublet"}}, "attachment": {"vertical_electron_affinity": {"eV": {"ωB97M-V": 0.64, "PBE0-D3(BJ)": 0.62, "r²SCAN-D4": 0.63, "B2GP-PLYP-D3(BJ)": 0.52, "CCSD(T)": 0.73}, "agreement": "They agree on its sign, and span 0.21 eV (33% of ωB97M-V's).", "of_which_eV": {"spin–orbit": 0.0}}, "adiabatic_electron_affinity": {"eV": {"ωB97M-V": 0.67, "PBE0-D3(BJ)": 0.65, "r²SCAN-D4": 0.65, "B2GP-PLYP-D3(BJ)": 0.56, "CCSD(T)": 0.75}, "agreement": "They agree on its sign, and span 0.19 eV (28% of ωB97M-V's).", "of_which_eV": {"zero-point": 0.02, "spin–orbit": 0.0}}, "anion's_vertical_detachment_energy": {"eV": {"ωB97M-V": 0.69, "PBE0-D3(BJ)": 0.69, "r²SCAN-D4": 0.69, "B2GP-PLYP-D3(BJ)": 0.58, "CCSD(T)": 0.79}, "agreement": "They agree on its sign, and span 0.21 eV (30% of ωB97M-V's).", "of_which_eV": {"spin–orbit": 0.0}}, "the_ion's_relaxation_from_the_neutral's_structure_in_ωB97M-V_eV": -0.01, "the_extra_electron's_orbital_in_the_relaxed_anion_in_ωB97M-V": {"percent_on": {"Ti 4s": 52, "Ti 3d": 20, "beyond the free atoms' filled and partly filled shells": 25}, "rms_radius_Å": 2.5, "without_that_electron_it_is_a": "triplet"}}, "breaking": {"a_threshold_is": "The least energy that an electron has to bring, for two parts at rest in their lowest forms. An ion can appear later than that, since no barrier or rate of breaking is calculated, and attachment happens only at the molecule's resonances, which aren't calculated either. A negative threshold means that the step gives out energy. To break a bond into neutrals or an ion pair, an electron usually has to excite the molecule first, which can take several eV more than the energy given. Only the breaks that are listed were calculated, and another, such as one within a ligand or the loss of H2 or HX, may need less.", "breaks": [{"parts": [{"species": "TiF", "name": "titanium monofluoride", "spins": {"TiF": "quartet", "TiF⁺": "triplet", "TiF⁻": "triplet"}, "in_ωB97M-V_eV": {"adiabatic ionisation energy": 6.82, "adiabatic electron affinity": 0.97}}, {"species": "H", "name": "hydrogen atom", "spins": {"H": "doublet", "H⁺": "singlet", "H⁻": "singlet"}, "in_ωB97M-V_eV": {"adiabatic ionisation energy": 13.45, "adiabatic electron affinity": 0.76}}], "thresholds": [{"bond dissociation energy at 0 K": "TiHF → TiF + H", "eV": {"ωB97M-V": 2.85, "PBE0-D3(BJ)": 2.67, "r²SCAN-D4": 2.74, "B2GP-PLYP-D3(BJ)": 2.75, "CCSD(T)": 2.89}, "agreement": "They agree on its sign, and span 0.22 eV (8% of ωB97M-V's).", "of_which_eV": {"zero-point": -0.12, "spin–orbit": 0.0}}, {"dissociative ionisation": "e⁻ + TiHF → TiF⁺ + H + 2 e⁻", "eV": {"ωB97M-V": 9.68, "PBE0-D3(BJ)": 9.67, "r²SCAN-D4": 9.87, "B2GP-PLYP-D3(BJ)": 9.64, "CCSD(T)": 9.82}, "agreement": "They agree on its sign, and span 0.23 eV (2% of ωB97M-V's).", "of_which_eV": {"zero-point": -0.12, "spin–orbit": 0.0}, "dissociation_energy_of_TiHF⁺_into_these_in_ωB97M-V_eV": 2.07}, {"dissociative ionisation": "e⁻ + TiHF → TiF + H⁺ + 2 e⁻", "eV": {"ωB97M-V": 16.3, "PBE0-D3(BJ)": 16.3, "r²SCAN-D4": 16.35, "B2GP-PLYP-D3(BJ)": 16.33, "CCSD(T)": 16.49}, "agreement": "They agree on its sign, and span 0.19 eV (1% of ωB97M-V's).", "of_which_eV": {"zero-point": -0.12, "spin–orbit": 0.0}, "dissociation_energy_of_TiHF⁺_into_these_in_ωB97M-V_eV": 8.7}, {"dissociative attachment": "e⁻ + TiHF → TiF⁻ + H", "eV": {"ωB97M-V": 1.89, "PBE0-D3(BJ)": 1.86, "r²SCAN-D4": 2.02, "B2GP-PLYP-D3(BJ)": 1.84, "CCSD(T)": 1.81}, "agreement": "They agree on its sign, and span 0.21 eV (11% of ωB97M-V's).", "of_which_eV": {"zero-point": -0.13, "spin–orbit": 0.0}, "dissociation_energy_of_TiHF⁻_into_these_in_ωB97M-V_eV": 2.56}, {"dissociative attachment": "e⁻ + TiHF → TiF + H⁻", "eV": {"ωB97M-V": 2.09, "PBE0-D3(BJ)": 2.08, "r²SCAN-D4": 2.06, "B2GP-PLYP-D3(BJ)": 2.25, "CCSD(T)": 2.17}, "agreement": "They agree on its sign, and span 0.19 eV (9% of ωB97M-V's).", "of_which_eV": {"zero-point": -0.12, "spin–orbit": 0.0}, "dissociation_energy_of_TiHF⁻_into_these_in_ωB97M-V_eV": 2.76}, {"ion pair": "e⁻ + TiHF → TiF⁺ + H⁻ + e⁻", "eV": {"ωB97M-V": 8.91, "PBE0-D3(BJ)": 9.09, "r²SCAN-D4": 9.2, "B2GP-PLYP-D3(BJ)": 9.14, "CCSD(T)": 9.1}, "agreement": "They agree on its sign, and span 0.29 eV (3% of ωB97M-V's).", "of_which_eV": {"zero-point": -0.12, "spin–orbit": 0.0}}]}, {"parts": [{"species": "TiH", "name": "titanium monohydride", "spins": {"TiH": "quartet", "TiH⁺": "triplet", "TiH⁻": "triplet"}, "in_ωB97M-V_eV": {"adiabatic ionisation energy": 6.5, "adiabatic electron affinity": 0.67}}, {"species": "F", "name": "fluorine atom", "spins": {"F": "doublet", "F⁺": "triplet", "F⁻": "singlet"}, "in_ωB97M-V_eV": {"adiabatic ionisation energy": 17.43, "adiabatic electron affinity": 3.34}}], "thresholds": [{"bond dissociation energy at 0 K": "TiHF → TiH + F", "eV": {"ωB97M-V": 6.33, "PBE0-D3(BJ)": 6.16, "r²SCAN-D4": 6.32, "B2GP-PLYP-D3(BJ)": 6.36, "CCSD(T)": 6.48}, "agreement": "They agree on its sign, and span 0.32 eV (5% of ωB97M-V's).", "of_which_eV": {"zero-point": -0.07, "spin–orbit": 0.0}}, {"dissociative ionisation": "e⁻ + TiHF → TiH⁺ + F + 2 e⁻", "eV": {"ωB97M-V": 12.82, "PBE0-D3(BJ)": 12.86, "r²SCAN-D4": 13.17, "B2GP-PLYP-D3(BJ)": 12.88, "CCSD(T)": 13.05}, "agreement": "They agree on its sign, and span 0.35 eV (3% of ωB97M-V's).", "of_which_eV": {"zero-point": -0.06, "spin–orbit": 0.0}, "dissociation_energy_of_TiHF⁺_into_these_in_ωB97M-V_eV": 5.21}, {"dissociative ionisation": "e⁻ + TiHF → TiH + F⁺ + 2 e⁻", "eV": {"ωB97M-V": 23.75, "PBE0-D3(BJ)": 23.59, "r²SCAN-D4": 23.85, "B2GP-PLYP-D3(BJ)": 23.73, "CCSD(T)": 23.81}, "agreement": "They agree on its sign, and span 0.26 eV (1% of ωB97M-V's).", "of_which_eV": {"zero-point": -0.07, "spin–orbit": 0.0}, "dissociation_energy_of_TiHF⁺_into_these_in_ωB97M-V_eV": 16.15}, {"dissociative attachment": "e⁻ + TiHF → TiH⁻ + F", "eV": {"ωB97M-V": 5.65, "PBE0-D3(BJ)": 5.6, "r²SCAN-D4": 5.78, "B2GP-PLYP-D3(BJ)": 5.72, "CCSD(T)": 5.66}, "agreement": "They agree on its sign, and span 0.18 eV (3% of ωB97M-V's).", "of_which_eV": {"zero-point": -0.08, "spin–orbit": 0.0}, "dissociation_energy_of_TiHF⁻_into_these_in_ωB97M-V_eV": 6.33}, {"dissociative attachment": "e⁻ + TiHF → TiH + F⁻", "eV": {"ωB97M-V": 2.99, "PBE0-D3(BJ)": 2.94, "r²SCAN-D4": 3.04, "B2GP-PLYP-D3(BJ)": 3.0, "CCSD(T)": 3.14}, "agreement": "They agree on its sign, and span 0.20 eV (7% of ωB97M-V's).", "of_which_eV": {"zero-point": -0.07, "spin–orbit": 0.0}, "dissociation_energy_of_TiHF⁻_into_these_in_ωB97M-V_eV": 3.66}, {"ion pair": "e⁻ + TiHF → TiH⁺ + F⁻ + e⁻", "eV": {"ωB97M-V": 9.49, "PBE0-D3(BJ)": 9.64, "r²SCAN-D4": 9.88, "B2GP-PLYP-D3(BJ)": 9.53, "CCSD(T)": 9.71}, "agreement": "They agree on its sign, and span 0.39 eV (4% of ωB97M-V's).", "of_which_eV": {"zero-point": -0.06, "spin–orbit": 0.0}}]}], "notes": ["In ωB97M-V the lowest dissociative ionisation here is e⁻ + TiHF → TiF⁺ + H + 2 e⁻, at 9.68 eV. It's the lowest in the other methods too.", "In ωB97M-V the lowest dissociative attachment here is e⁻ + TiHF → TiF⁻ + H, at 1.89 eV. It's the lowest in the other methods too."]}, "structures": [{"species": "TiHF", "spin": "triplet", "⟨S²⟩_in_ωB97M-V": 2.01, "spins_relaxed": ["singlet", "triplet"], "electronic_energies_of_other_low_spins_over_this_one_eV": {"singlet": {"ωB97M-V": 0.36, "PBE0-D3(BJ)": 0.4, "r²SCAN-D4": 0.41, "B2GP-PLYP-D3(BJ)": 0.42, "note": "This is a mixture of spins (⟨S²⟩ is 1.00 in ωB97M-V), so the pure singlet's gap may differ much. It's probably about twice as large."}}, "starts_relaxed": {"by the learned potential": 18, "by DFT": 10}, "in_ωB97X-D3(BJ)": {"parts": [{"part": "Ti", "count": 1, "Hirshfeld_charge_e": 0.5, "Hirshfeld_spin": 1.99}, {"part": "H", "count": 1, "distances_Å": {"Ti–H": 1.764}, "Hirshfeld_charge_e": -0.2, "Hirshfeld_spin": -0.01}, {"part": "F", "count": 1, "distances_Å": {"Ti–F": 1.804}, "Hirshfeld_charge_e": -0.3, "Hirshfeld_spin": 0.02}], "angles_degrees": {"F–Ti–H": [128]}, "zero_point_energy_eV": 0.165, "harmonic_wavenumbers_cm⁻¹": "361 682 1620", "atoms_Å": "Ti 0.000 0.000 0.000; H -0.444 -1.707 0.047; F 1.411 0.802 0.787"}}, {"species": "TiHF⁺", "spin": "doublet", "⟨S²⟩_in_ωB97M-V": 0.76, "spins_relaxed": ["doublet", "quartet"], "starts_relaxed": {"by the learned potential": 24, "by DFT": 9}, "in_ωB97X-D3(BJ)": {"parts": [{"part": "Ti", "count": 1, "Hirshfeld_charge_e": 1.22, "Hirshfeld_spin": 1.02}, {"part": "H", "count": 1, "distances_Å": {"Ti–H": 1.656}, "Hirshfeld_charge_e": -0.08, "Hirshfeld_spin": -0.01}, {"part": "F", "count": 1, "distances_Å": {"Ti–F": 1.701}, "Hirshfeld_charge_e": -0.14, "Hirshfeld_spin": -0.01}], "angles_degrees": {"F–Ti–H": [113]}, "zero_point_energy_eV": 0.198, "harmonic_wavenumbers_cm⁻¹": "444 859 1891", "atoms_Å": "Ti 0.000 0.000 0.000; H -0.211 -1.640 0.099; F 1.442 0.527 0.731"}}, {"species": "TiHF⁻", "spin": "doublet", "⟨S²⟩_in_ωB97M-V": 1.05, "spins_relaxed": ["doublet", "quartet"], "electronic_energies_of_other_low_spins_over_this_one_eV": {"quartet": {"ωB97M-V": 0.13, "PBE0-D3(BJ)": 0.0, "r²SCAN-D4": -0.01, "B2GP-PLYP-D3(BJ)": 0.08}}, "starts_relaxed": {"by the learned potential": 40, "by DFT": 16}, "in_ωB97X-D3(BJ)": {"parts": [{"part": "Ti", "count": 1, "Hirshfeld_charge_e": -0.37, "Hirshfeld_spin": 1.02}, {"part": "H", "count": 1, "distances_Å": {"Ti–H": 1.821}, "Hirshfeld_charge_e": -0.27, "Hirshfeld_spin": -0.02}, {"part": "F", "count": 1, "distances_Å": {"Ti–F": 1.851}, "Hirshfeld_charge_e": -0.36, "Hirshfeld_spin": 0.01}], "angles_degrees": {"F–Ti–H": [127]}, "zero_point_energy_eV": 0.14, "harmonic_wavenumbers_cm⁻¹": "298 587 1376", "atoms_Å": "Ti 0.000 0.000 0.000; H -0.467 -1.759 0.059; F 1.451 0.805 0.820"}}], "notes_on_the_results": {"doubts": ["The quartet of TiHF⁻ lies too close to its doublet to be sure of its spin.", "In ωB97M-V, TiHF⁻ is a mixture of spins (⟨S²⟩ is 1.05, against 0.75 for a pure doublet), and no energy is corrected for that.", "In ωB97M-V, TiHF⁻ at the neutral's structure is a mixture of spins (⟨S²⟩ is 0.99, against 0.75 for a pure doublet), and no energy is corrected for that."]}, "run_times": ["search over shapes, conformers and spins, with the learned potential OrbMol-v2 (3 atoms): 10 s on 4 vCPUs (AMD EPYC).", "ωB97X-D3(BJ) relaxations of a neutral species, with its vibrations, and its single points in four functionals and with spin–orbit coupling, and its ions at that structure, its Hartree–Fock orbitals and its dipole in small fields, in PySCF, 5 runs (1 to 3 atoms): 6 to 418 s each on 4 vCPUs (AMD EPYC).", "CCSD(T) in a quadruple-zeta basis, in PySCF, 15 runs (1 to 3 atoms): 4 to 129 s each on 4 vCPUs (AMD EPYC, Intel Xeon).", "search over the ions' shapes, conformers and spins, with the learned potential OrbMol-v2 (3 atoms): 18 s on 4 vCPUs (AMD EPYC).", "ωB97X-D3(BJ) relaxations of a cation, with its vibrations, and its single points in four functionals and with spin–orbit coupling, in PySCF, 5 runs (1 to 3 atoms): 4 to 136 s each on 4 vCPUs (AMD EPYC).", "ωB97X-D3(BJ) relaxations of an anion, with its vibrations, and its single points in four functionals and with spin–orbit coupling, in PySCF, 5 runs (1 to 3 atoms): 4 to 360 s each on 4 vCPUs (AMD EPYC)."]}